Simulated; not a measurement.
{"formula": "RbNpSeS", "space_group": "R3m", "property": "relaxed structure and formation energy", "method": {"name": "r²SCAN+rVV10", "program": "dft", "known_error": "On compounds of Pa to Cm in our tests, with or without rVV10, it missed over 50 measured formation enthalpies by 0.07 to 0.08 eV per atom and 147 volumes by 2.2% on average."}, "notes": ["A learned potential took the relaxation's first steps, and DFT finished it. No distortion of lower symmetry was looked for, except any that an order of spins or orbitals brings, so the crystal may be unstable against one.", "The values with spin–orbit coupling rest on a further run, with no atom moved and the spins started along c. All the others leave it out. With Pa to Cm we haven't tested the coupling's effect on the formation energy against measurement, and it can differ much between functionals and between programs.", "The hull is built from a list of measured and predicted phases of these elements, in the same method. Most of those were relaxed by a learned potential and then loosely by DFT, which in a few left the potential's cell as it was.", "In our tests the cohesive energies of Th to Cm missed by up to 1 eV per atom.", "The formation energy is relative to bcc Rb, α-Np, trigonal Se and orthorhombic S₈.", "Our list of phases has no other structure of this formula, so none was compared.", "A partly filled 5f shell has several states in r²SCAN, and a calculation can end in one that is up to 0.1 eV per atom above the lowest, with another gap and another ranking of the magnetic orders.", "The moments on neptunium are the spins alone, without the orbital moment, which opposes the spin and is usually as large or larger. The real moments on neptunium, and their order, may be quite different, or they may vanish.", "Neptunium has no stable isotope, so this crystal is radioactive.", "Whether the band gap is direct is left open, since the calculated cell, of 16 atoms, is nearly 4 copies of a smaller one, whose bands it folds together. r²SCAN puts the filled 5f levels of neptunium too high and the empty ones too low, so the real gap may be much wider than r²SCAN's.", "Its two gaps alone don't show whether spin–orbit coupling has inverted the bands.", "With spin–orbit coupling a gap in r²SCAN+rVV10 is usually too narrow, unless the bands are inverted, so it needn't be nearer the real one than the gap without.", "r²SCAN+rVV10 can choose the wrong magnetic order, or give one to a crystal that really has none."], "caution": "Some of these results are doubtful; see the notes after them.", "values": {"formation_energy_eV_per_atom": -1.837, "energy_above_hull_meV_per_atom": 21, "cohesive_energy_eV_per_atom": 4.72, "band_gap_eV": 0.71, "density_g_per_cm3": 5.92, "volume_Å3_per_atom": 30.43, "magnetic_order": "ferromagnetic", "kind_of_order_is_decided_in_this_method": false, "net_moment_μB_per_formula_unit": 4.0, "formation_energy_with_spin_orbit_eV_per_atom": -1.786, "band_gap_with_spin_orbit_eV": 0.39, "dimensions_of_bonding": 3, "is_polar": true, "nearest_neighbours_Å": {"Np–S": 2.85, "Np–Se": 2.95, "Rb–S": 3.35}, "neighbours": {"Rb": "3 S at 3.35 Å and 3 Se at 3.46 Å [RbS₃Se₃ trigonal prism]", "Np": "3 S at 2.85 Å and 3 Se at 2.95 Å [NpS₃Se₃ octahedron, angles 87 to 96°]", "Se": "3 Np at 2.95 Å and 3 Rb at 3.46 Å", "S": "3 Np at 2.85 Å and 3 Rb at 3.35 Å"}, "lowest_mixture_of_other_formulas": [{"formula": "RbNpS2", "space_group": "R-3m", "share_of_atoms": 0.5, "formation_energy_eV_per_atom": -1.922, "structure_is_from": "Alexandria"}, {"formula": "RbNpSe2", "space_group": "R-3m", "share_of_atoms": 0.5, "formation_energy_eV_per_atom": -1.794, "structure_is_from": "Alexandria"}], "energy_above_that_mixture_meV_per_atom": 21}, "structure": {"cell": {"a": 4.221, "c": 23.664}, "sites": [["Rb", "3a", 0, 0, 0], ["Np", "3a", 0, 0, 0.1741], ["Se", "3a", 0, 0, 0.7702], ["S", "3a", 0, 0, 0.5696]], "relaxed_in": "r²SCAN+rVV10", "before_relaxation": {"source": "a calculated one from the Alexandria database", "space_group": "R3m", "cell": {"a": 4.181, "c": 23.855}, "sites": [["Rb", "3a", 0, 0, 0], ["Np", "3a", 0, 0, 0.175], ["Se", "3a", 0, 0, 0.7726], ["S", "3a", 0, 0, 0.5675]]}}, "notes_on_the_results": {"notes": ["Through its 3 Se and 3 S, Np shares edges with 6 Np. That count leaves out Rb.", "The magnetic order is undecided, since an order that lay near or below parallel spins in rougher runs has no final run on this structure.", "The gap depends on the magnetic order: on the k-points of the final runs in r²SCAN+rVV10, an order with opposed spins at +17.2 meV per Np has a gap about 0.5 eV wider than the given order's."]}, "run_times": {"relaxation_and_ground_state": ["The learned potential PET-OMat, first guess at the structure, which DFT may not use (4 atoms): 8 s on 4 vCPUs (Intel Xeon).", "r²SCAN+rVV10 single point, 11 runs (spin-polarised): from 25 s (4 atoms, 100 k-points) to 9.1 min (4 atoms, 324 k-points) on 4 vCPUs, summing to 26 min.", "r²SCAN+rVV10 single point, 10 runs (spin-polarised): from 41 s (8 atoms, 100 k-points, light settings) to 18 min (16 atoms, 90 k-points) on 16 vCPUs, summing to 40 min.", "r²SCAN+rVV10 relaxation, 6 runs (spin-polarised): from 78 s (4 atoms, 392 k-points, 5 steps) to 25 min (16 atoms, 24 k-points, 5 steps) on 16 vCPUs (Intel Xeon), summing to 39 min.", "r²SCAN+rVV10 relaxation (16 atoms, 90 k-points, spin-polarised, 4 steps): 18 min on 32 vCPUs (Intel Xeon).", "r²SCAN+rVV10 relaxation, with its SCF unconverged, 2 runs (16 atoms, spin-polarised): 2.9 min (24 k-points) and 11 min (90 k-points) on 16 vCPUs (Intel Xeon).", "r²SCAN+rVV10 single point with band energies, 3 runs (16 atoms, spin-polarised): from 2.4 min (24 k-points, bands at 15 k-points) to 22 min (90 k-points, bands at 101 k-points) on 16 vCPUs, summing to 43 min.", "r²SCAN+rVV10+SOC single point with band energies, 2 runs (16 atoms, 24 k-points): 37 min (bands at 15 k-points) and 75 min (with a search for the band edges over many further k-points) on 16 vCPUs (Intel Xeon).", "Together these used 77 vCPU-hours."]}}